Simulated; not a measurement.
{"material": "amorphous Hf₀.₇Ga₀.₃O₁.₈₅ on GaN", "family": "amorphous insulators on GaN and silicon carbide", "design": {"channel": "GaN", "host": "Hf", "guest": "Ga", "share": 0.3, "nitrogen": 0}, "what": "one periodic stack of amorphous Hf₀.₇Ga₀.₃O₁.₈₅ and GaN(0001), with two interfaces", "formula": "Ga132Hf28H18N120O83", "method": "Quenched from the melt with the learned potential PET-MAD, and partly relaxed in r²SCAN with the channel's inner planes held. The barriers use this stack's line-up, HSE06 edges for the channel, and dielectric-dependent PBE0 edges for the vibrating glass. The channel is two mirrored halves, whose backs are capped with hydrogen and face each other across a gap.", "check_against_measurements": {"summary": "Barriers for holes were compared with 18 photoemission values from three groups, mostly of simple oxides on GaN. A change of insulator within one group's values was 0.63 eV off, against 1.03 eV for predicting no change, but among the metal oxides alone it was hardly better than predicting no change. Barriers for electrons failed the same check (1.6 eV off, no better than no change), and oxynitrides, the interface's own dipole and the other properties are unchecked.", "properties": {"barrier for holes": {"bar": "missed, with an error in a change of 0.63 eV, where 0.5 was allowed and predicting no change gives 1.03", "least_change_taken_as_resolved": "0.65 eV"}}, "failed": {"barrier for electrons": "an error in a change of 1.63 eV, against a bar of 0.50 and 1.60 for predicting no change"}}, "known_limit": "Against 12 measured cases on GaN and SiC, ten of this method's conduction edges were within about 0.8 eV, as often high as low. MgO's was about 3 eV too low, and that of an oxide of Al and Ti 1.5 eV too high. So a change in the barrier for electrons between insulators was no better than predicting none.", "caveats": ["By our own rule, a cell is partly crystallised if its cations' strongest Bragg peak is over half a perfect crystal's. Glassy ones have 0.15 to 0.4 of it, and some lie between.", "The hybrid's gaps of these glasses can miss those of real films by about 2 eV either way. Silica's is 9.9 eV against a measured 8.9 (Afanas'ev and Stesmans, 2000), and MgO's barriers on GaN are 2.3 eV for holes and 0.1 for electrons, against a measured 1.2 and 2.8 (Supardan and colleagues, 2019)."], "against_photoemission": "This very pair wasn't compared. In the check's HfO₂ on GaN, the barrier for holes is 0.31 eV above the median of 2 series of measurements (whose values span 1.3 eV). This design may miss by another amount.", "quench_ps": 14.4, "partly_crystallised": false, "strongest_bragg_peak_of_the_cations": 0.257, "barriers_ev": {"electrons": 2.394, "holes": 0.421}, "r2scan_gap_at_one_k_point_ev": 2.121, "largest_force_left_ev_angstrom": 0.045, "structure_from_learned_potential": {"lattice_angstrom": [[9.567, 5.524, 0.0], [-9.567, 5.524, 0.0], [0.0, 0.0, 44.837]], "sites_fractional": [["Ga", 0.9965, 0.4982, 0.6252], ["Ga", 0.1607, 0.8264, 0.626], ["Ga", 0.9964, 0.0104, 0.6296], ["Ga", 0.1691, 0.3343, 0.622], ["Ga", 0.3288, 0.6645, 0.6276], ["Ga", 0.3224, 0.1606, 0.6255], ["Ga", 0.4978, 0.5003, 0.6244], ["Ga", 0.6714, 0.8343, 0.6246], ["Ga", 0.4972, 0.9984, 0.6247], ["Ga", 0.662, 0.3276, 0.6271], ["Ga", 0.8284, 0.661, 0.6258], ["Ga", 0.8245, 0.1627, 0.6213], ["N", 0.1637, 0.6634, 0.6112], ["N", 0.328, 0.9948, 0.6116], ["N", 0.1612, 0.1642, 0.6103], ["N", 0.334, 0.5034, 0.6105], ["N", 0.4991, 0.8307, 0.6132], ["N", 0.4945, 0.3294, 0.6132], ["N", 0.6651, 0.664, 0.6106], ["N", 0.8327, 0.0002, 0.61], ["N", 0.6583, 0.1641, 0.6097], ["N", 0.8284, 0.4953, 0.6113], ["N", 0.9956, 0.8363, 0.615], ["N", 0.9974, 0.3317, 0.6111], ["Ga", 0.1667, 0.6664, 0.5679], ["Ga", 0.3326, 0.9993, 0.5679], ["Ga", 0.1654, 0.1653, 0.5673], ["Ga", 0.3339, 0.5014, 0.5673], ["Ga", 0.4999, 0.8327, 0.5684], ["Ga", 0.4995, 0.3325, 0.5685], ["Ga", 0.6667, 0.6662, 0.5674], ["Ga", 0.8342, 0.9996, 0.5672], ["Ga", 0.665, 0.1667, 0.5668], ["Ga", 0.8325, 0.4991, 0.5679], ["Ga", 0.9995, 0.8346, 0.5692], ["Ga", 0.9999, 0.3338, 0.5673], ["N", 0.0, 0.5, 0.5536], ["N", 0.1667, 0.8333, 0.5536], ["N", 0.0, 0.0, 0.5536], ["N", 0.1667, 0.3333, 0.5536], ["N", 0.3333, 0.6667, 0.5536], ["N", 0.3333, 0.1667, 0.5536], ["N", 0.5, 0.5, 0.5536], ["N", 0.6667, 0.8333, 0.5536], ["N", 0.5, 0.0, 0.5536], ["N", 0.6667, 0.3333, 0.5536], ["N", 0.8333, 0.6667, 0.5536], ["N", 0.8333, 0.1667, 0.5536], ["Ga", 0.0, 0.5, 0.5099], ["Ga", 0.1667, 0.8333, 0.5099], ["Ga", 0.0, 0.0, 0.5099], ["Ga", 0.1667, 0.3333, 0.5099], ["Ga", 0.3333, 0.6667, 0.5099], ["Ga", 0.3333, 0.1667, 0.5099], ["Ga", 0.5, 0.5, 0.5099], ["Ga", 0.6667, 0.8333, 0.5099], ["Ga", 0.5, 0.0, 0.5099], ["Ga", 0.6667, 0.3333, 0.5099], ["Ga", 0.8333, 0.6667, 0.5099], ["Ga", 0.8333, 0.1667, 0.5099], ["N", 0.1667, 0.6667, 0.4956], ["N", 0.3333, 1.0, 0.4956], ["N", 0.1667, 0.1667, 0.4956], ["N", 0.3333, 0.5, 0.4956], ["N", 0.5, 0.8333, 0.4956], ["N", 0.5, 0.3333, 0.4956], ["N", 0.6667, 0.6667, 0.4956], ["N", 0.8333, 1.0, 0.4956], ["N", 0.6667, 0.1667, 0.4956], ["N", 0.8333, 0.5, 0.4956], ["N", 0.0, 0.8333, 0.4956], ["N", 1.0, 0.3333, 0.4956], ["Ga", 0.1667, 0.6667, 0.452], ["Ga", 0.3333, 1.0, 0.452], ["Ga", 0.1667, 0.1667, 0.452], ["Ga", 0.3333, 0.5, 0.452], ["Ga", 0.5, 0.8333, 0.452], ["Ga", 0.5, 0.3333, 0.452], ["Ga", 0.6667, 0.6667, 0.452], ["Ga", 0.8333, 1.0, 0.452], ["Ga", 0.6667, 0.1667, 0.452], ["Ga", 0.8333, 0.5, 0.452], ["Ga", 0.0, 0.8333, 0.452], ["Ga", 1.0, 0.3333, 0.452], ["N", 0.0, 0.5, 0.4377], ["N", 0.1667, 0.8333, 0.4377], ["N", 0.0, 0.0, 0.4377], ["N", 0.1667, 0.3333, 0.4377], ["N", 0.3333, 0.6667, 0.4377], ["N", 0.3333, 0.1667, 0.4377], ["N", 0.5, 0.5, 0.4377], ["N", 0.6667, 0.8333, 0.4377], ["N", 0.5, 0.0, 0.4377], ["N", 0.6667, 0.3333, 0.4377], ["N", 0.8333, 0.6667, 0.4377], ["N", 0.8333, 0.1667, 0.4377], ["Ga", 0.0, 0.5, 0.3941], ["Ga", 0.1667, 0.8333, 0.3941], ["Ga", 0.0, 0.0, 0.3941], ["Ga", 0.1667, 0.3333, 0.3941], ["Ga", 0.3333, 0.6667, 0.3941], ["Ga", 0.3333, 0.1667, 0.3941], ["Ga", 0.5, 0.5, 0.3941], ["Ga", 0.6667, 0.8333, 0.3941], ["Ga", 0.5, 0.0, 0.3941], ["Ga", 0.6667, 0.3333, 0.3941], ["Ga", 0.8333, 0.6667, 0.3941], ["Ga", 0.8333, 0.1667, 0.3941], ["N", 0.1667, 0.6667, 0.3798], ["N", 0.3333, 1.0, 0.3798], ["N", 0.1667, 0.1667, 0.3798], ["N", 0.3333, 0.5, 0.3798], ["N", 0.5, 0.8333, 0.3798], ["N", 0.5, 0.3333, 0.3798], ["N", 0.6667, 0.6667, 0.3798], ["N", 0.8333, 1.0, 0.3798], ["N", 0.6667, 0.1667, 0.3798], ["N", 0.8333, 0.5, 0.3798], ["N", 0.0, 0.8333, 0.3798], ["N", 1.0, 0.3333, 0.3798], ["H", 0.3333, 1.0, 0.357], ["H", 0.1667, 0.1667, 0.357], ["H", 0.3333, 0.5, 0.357], ["H", 0.5, 0.8333, 0.357], ["H", 0.6667, 0.6667, 0.357], ["H", 0.6667, 0.1667, 0.357], ["H", 0.8333, 0.5, 0.357], ["H", 0.0, 0.8333, 0.357], ["H", 1.0, 0.3333, 0.357], ["Ga", 0.0027, 0.4981, 0.9996], ["Ga", 0.1681, 0.8305, 0.0006], ["Ga", 0.0011, 0.0024, 0.9996], ["Ga", 0.1676, 0.3326, 0.0005], ["Ga", 0.3348, 0.6648, 0.9991], ["Ga", 0.3301, 0.162, 0.0004], ["Ga", 0.5005, 0.4983, 0.0019], ["Ga", 0.6673, 0.8333, 0.0011], ["Ga", 0.5003, 0.9995, 0.0016], ["Ga", 0.6645, 0.3311, 0.002], ["Ga", 0.8314, 0.6658, 0.0001], ["Ga", 0.8333, 0.1694, 0.0004], ["N", 0.1679, 0.6642, 0.0144], ["N", 0.3332, 0.9979, 0.0149], ["N", 0.1663, 0.1661, 0.0144], ["N", 0.3335, 0.499, 0.0144], ["N", 0.4994, 0.8319, 0.0143], ["N", 0.4961, 0.3289, 0.015], ["N", 0.6662, 0.6665, 0.0152], ["N", 0.8345, 0.0025, 0.014], ["N", 0.6664, 0.1655, 0.015], ["N", 0.8355, 0.4999, 0.0136], ["N", 0.0005, 0.8333, 0.0132], ["N", 0.0013, 0.3325, 0.0146], ["Ga", 0.1671, 0.6661, 0.0578], ["Ga", 0.3333, 0.9997, 0.0583], ["Ga", 0.1667, 0.1667, 0.058], ["Ga", 0.3331, 0.5001, 0.058], ["Ga", 0.4996, 0.8327, 0.058], ["Ga", 0.4991, 0.3325, 0.0584], ["Ga", 0.6668, 0.6667, 0.0584], ["Ga", 0.8339, 0.0007, 0.0578], ["Ga", 0.6669, 0.1663, 0.0584], ["Ga", 0.8344, 0.5005, 0.0577], ["Ga", 0.0003, 0.8335, 0.0575], ["Ga", 0.0004, 0.3335, 0.058], ["N", 0.0, 0.5, 0.0722], ["N", 0.1667, 0.8333, 0.0722], ["N", 0.0, 0.0, 0.0722], ["N", 0.1667, 0.3333, 0.0722], ["N", 0.3333, 0.6667, 0.0722], ["N", 0.3333, 0.1667, 0.0722], ["N", 0.5, 0.5, 0.0722], ["N", 0.6667, 0.8333, 0.0722], ["N", 0.5, 0.0, 0.0722], ["N", 0.6667, 0.3333, 0.0722], ["N", 0.8333, 0.6667, 0.0722], ["N", 0.8333, 0.1667, 0.0722], ["Ga", 0.0, 0.5, 0.1158], ["Ga", 0.1667, 0.8333, 0.1158], ["Ga", 0.0, 0.0, 0.1158], ["Ga", 0.1667, 0.3333, 0.1158], ["Ga", 0.3333, 0.6667, 0.1158], ["Ga", 0.3333, 0.1667, 0.1158], ["Ga", 0.5, 0.5, 0.1158], ["Ga", 0.6667, 0.8333, 0.1158], ["Ga", 0.5, 0.0, 0.1158], ["Ga", 0.6667, 0.3333, 0.1158], ["Ga", 0.8333, 0.6667, 0.1158], ["Ga", 0.8333, 0.1667, 0.1158], ["N", 0.1667, 0.6667, 0.1301], ["N", 0.3333, 1.0, 0.1301], ["N", 0.1667, 0.1667, 0.1301], ["N", 0.3333, 0.5, 0.1301], ["N", 0.5, 0.8333, 0.1301], ["N", 0.5, 0.3333, 0.1301], ["N", 0.6667, 0.6667, 0.1301], ["N", 0.8333, 1.0, 0.1301], ["N", 0.6667, 0.1667, 0.1301], ["N", 0.8333, 0.5, 0.1301], ["N", 0.0, 0.8333, 0.1301], ["N", 1.0, 0.3333, 0.1301], ["Ga", 0.1667, 0.6667, 0.1738], ["Ga", 0.3333, 1.0, 0.1738], ["Ga", 0.1667, 0.1667, 0.1738], ["Ga", 0.3333, 0.5, 0.1738], ["Ga", 0.5, 0.8333, 0.1738], ["Ga", 0.5, 0.3333, 0.1738], ["Ga", 0.6667, 0.6667, 0.1738], ["Ga", 0.8333, 1.0, 0.1738], ["Ga", 0.6667, 0.1667, 0.1738], ["Ga", 0.8333, 0.5, 0.1738], ["Ga", 0.0, 0.8333, 0.1738], ["Ga", 1.0, 0.3333, 0.1738], ["N", 0.0, 0.5, 0.1881], ["N", 0.1667, 0.8333, 0.1881], ["N", 0.0, 0.0, 0.1881], ["N", 0.1667, 0.3333, 0.1881], ["N", 0.3333, 0.6667, 0.1881], ["N", 0.3333, 0.1667, 0.1881], ["N", 0.5, 0.5, 0.1881], ["N", 0.6667, 0.8333, 0.1881], ["N", 0.5, 0.0, 0.1881], ["N", 0.6667, 0.3333, 0.1881], ["N", 0.8333, 0.6667, 0.1881], ["N", 0.8333, 0.1667, 0.1881], ["Ga", 0.0, 0.5, 0.2317], ["Ga", 0.1667, 0.8333, 0.2317], ["Ga", 0.0, 0.0, 0.2317], ["Ga", 0.1667, 0.3333, 0.2317], ["Ga", 0.3333, 0.6667, 0.2317], ["Ga", 0.3333, 0.1667, 0.2317], ["Ga", 0.5, 0.5, 0.2317], ["Ga", 0.6667, 0.8333, 0.2317], ["Ga", 0.5, 0.0, 0.2317], ["Ga", 0.6667, 0.3333, 0.2317], ["Ga", 0.8333, 0.6667, 0.2317], ["Ga", 0.8333, 0.1667, 0.2317], ["N", 0.1667, 0.6667, 0.246], ["N", 0.3333, 1.0, 0.246], ["N", 0.1667, 0.1667, 0.246], ["N", 0.3333, 0.5, 0.246], ["N", 0.5, 0.8333, 0.246], ["N", 0.5, 0.3333, 0.246], ["N", 0.6667, 0.6667, 0.246], ["N", 0.8333, 1.0, 0.246], ["N", 0.6667, 0.1667, 0.246], ["N", 0.8333, 0.5, 0.246], ["N", 0.0, 0.8333, 0.246], ["N", 1.0, 0.3333, 0.246], ["H", 0.3333, 1.0, 0.2687], ["H", 0.1667, 0.1667, 0.2687], ["H", 0.3333, 0.5, 0.2687], ["H", 0.5, 0.8333, 0.2687], ["H", 0.6667, 0.6667, 0.2687], ["H", 0.6667, 0.1667, 0.2687], ["H", 0.8333, 0.5, 0.2687], ["H", 0.0, 0.8333, 0.2687], ["H", 1.0, 0.3333, 0.2687], ["O", 0.1813, 0.8085, 0.6674], ["Hf", 0.0189, 0.3672, 0.7524], ["O", 0.0259, 0.9247, 0.8079], ["O", 0.5569, 0.103, 0.8642], ["O", 0.673, 0.7769, 0.8076], ["O", 0.1816, 0.1316, 0.7521], ["O", 0.0194, 0.3565, 0.7989], ["O", 0.6674, 0.3073, 0.6681], ["O", 0.331, 0.3202, 0.7111], ["O", 0.0192, 0.6509, 0.9086], ["O", 0.1363, 0.59, 0.7527], ["O", 0.8434, 0.5215, 0.8553], ["O", 0.5513, 0.5042, 0.7691], ["Hf", 0.164, 0.1019, 0.9256], ["O", 0.1982, 0.3268, 0.8543], ["Hf", 0.552, 0.8686, 0.9289], ["O", 0.4532, 0.5569, 0.8523], ["Hf", 0.0138, 0.9451, 0.7625], ["Hf", 0.674, 0.297, 0.7629], ["O", 0.812, 0.2178, 0.7627], ["O", 0.1688, 0.332, 0.9586], ["O", 0.8748, 0.0433, 0.8447], ["O", 0.6562, 0.0678, 0.9126], ["O", 0.567, 0.0946, 0.7368], ["Hf", 0.1624, 0.1221, 0.7052], ["Hf", 0.746, 0.0695, 0.8687], ["Hf", 0.8158, 0.4738, 0.6943], ["O", 0.2963, 0.116, 0.96], ["O", 0.7918, 0.6116, 0.6665], ["O", 0.5065, 0.4675, 0.905], ["O", 0.33, 0.3267, 0.805], ["Ga", 0.6912, 0.214, 0.9372], ["Ga", 0.9911, 0.6504, 0.7615], ["O", 0.4887, 0.3162, 0.8563], ["O", 0.4587, 0.2248, 0.769], ["Ga", 0.6672, 0.6611, 0.6821], ["O", 0.8207, 0.2688, 0.8517], ["O", 0.8527, 0.3141, 0.7095], ["Hf", 0.3609, 0.3526, 0.7564], ["O", 0.5002, 0.5302, 0.6662], ["Ga", 0.0134, 0.331, 0.9401], ["O", 0.727, 0.8317, 0.6634], ["Hf", 0.6616, 0.1378, 0.6945], ["O", 0.8391, 0.2167, 0.9597], ["Ga", 0.3394, 0.6755, 0.7559], ["O", 0.9874, 0.9351, 0.716], ["O", 0.1874, 0.5002, 0.9104], ["Hf", 0.9459, 0.7163, 0.8754], ["Hf", 0.6924, 0.0106, 0.7595], ["O", 0.0979, 0.4923, 0.8459], ["Hf", 0.3575, 0.4905, 0.9309], ["O", 0.2577, 0.2929, 0.9081], ["Hf", 0.2192, 0.4327, 0.8136], ["O", 0.5909, 0.8641, 0.8564], ["O", 0.3587, 0.8816, 0.7838], ["Hf", 0.9925, 0.2801, 0.6831], ["O", 0.1391, 0.8532, 0.7636], ["O", 0.8638, 0.7207, 0.7652], ["O", 0.7619, 0.664, 0.9052], ["O", 0.5064, 0.0099, 0.9593], ["Ga", 0.0879, 0.3778, 0.8765], ["O", 0.3108, 0.6433, 0.6687], ["O", 0.3498, 0.6617, 0.9576], ["O", 0.8052, 0.1581, 0.662], ["Hf", 0.1596, 0.6546, 0.6995], ["Hf", 0.4426, 0.2386, 0.8133], ["O", 0.6317, 0.0199, 0.8009], ["Ga", 0.3741, 0.3804, 0.8707], ["O", 0.538, 0.8017, 0.7632], ["O", 0.267, 0.1069, 0.6645], ["O", 0.1941, 0.8219, 0.9596], ["O", 0.6623, 0.3222, 0.8116], ["O", 0.009, 0.923, 0.9058], ["Hf", 0.9253, 0.4505, 0.8199], ["O", 0.026, 0.2074, 0.7199], ["O", 0.6492, 0.3287, 0.9611], ["Hf", 0.3514, 0.9593, 0.8689], ["O", 0.342, 0.6257, 0.7977], ["Hf", 0.6726, 0.7031, 0.7641], ["O", 0.2945, 0.0317, 0.7165], ["O", 0.1812, 0.3398, 0.6632], ["O", 0.1992, 0.38, 0.7668], ["O", 0.2991, 0.0492, 0.9061], ["Hf", 0.187, 0.8525, 0.811], ["Ga", 0.3398, 0.9476, 0.7469], ["Hf", 0.6158, 0.7048, 0.873], ["O", 0.9909, 0.4905, 0.6665], ["O", 0.3263, 0.7984, 0.723], ["O", 0.0359, 0.4997, 0.9586], ["O", 0.9789, 0.6303, 0.717], ["Ga", 0.3199, 0.9829, 0.6796], ["O", 0.6992, 0.3508, 0.908], ["Ga", 0.3401, 0.9819, 0.9411], ["O", 0.6782, 0.8502, 0.96], ["Hf", 0.5001, 0.8265, 0.8123], ["O", 0.3944, 0.5667, 0.7327], ["O", 0.3406, 0.8252, 0.8383], ["Hf", 0.6586, 0.4902, 0.9328], ["Hf", 0.8399, 0.8426, 0.9325], ["O", 0.9565, 0.2498, 0.9025], ["O", 0.1359, 0.4612, 0.708], ["O", 0.8027, 0.6648, 0.9593], ["Hf", 0.3303, 0.4905, 0.6926], ["O", 0.9918, 0.0705, 0.6695], ["O", 0.1312, 0.8376, 0.8579], ["Hf", 0.1728, 0.6623, 0.9303], ["O", 0.0372, 0.6537, 0.807], ["O", 0.6815, 0.4062, 0.7273], ["Ga", 0.8343, 0.9349, 0.6978], ["O", 0.9964, 0.0076, 0.958], ["O", 0.5001, 0.4875, 0.9607], ["Ga", 0.855, 0.8928, 0.824], ["O", 0.8343, 0.9516, 0.7654], ["O", 0.7039, 0.7429, 0.718], ["O", 0.809, 0.7616, 0.8544], ["O", 0.8783, 0.4591, 0.7721], ["O", 0.7287, 0.0115, 0.7115], ["O", 0.731, 0.8943, 0.9038], ["O", 0.3553, 0.8474, 0.9113], ["Hf", 0.675, 0.3208, 0.863], ["O", 0.4918, 0.0127, 0.667], ["O", 0.4845, 0.6805, 0.9099], ["O", 0.32, 0.0529, 0.8302]]}, "structure_after_r2scan": {"lattice_angstrom": [[9.567, 5.524, 0.0], [-9.567, 5.524, 0.0], [0.0, 0.0, 44.837]], "sites_fractional": [["Ga", 0.9989, 0.4999, 0.6252], ["Ga", 0.1636, 0.8284, 0.6262], ["Ga", 0.9984, 0.0109, 0.6296], ["Ga", 0.1714, 0.3349, 0.6223], ["Ga", 0.3308, 0.6656, 0.6276], ["Ga", 0.3249, 0.1619, 0.6255], ["Ga", 0.5001, 0.5022, 0.6248], ["Ga", 0.6734, 0.8358, 0.6249], ["Ga", 0.4997, 0.0003, 0.6251], ["Ga", 0.6648, 0.3292, 0.6271], ["Ga", 0.8301, 0.6625, 0.6258], ["Ga", 0.8263, 0.1635, 0.6217], ["N", 0.1659, 0.6652, 0.6111], ["N", 0.3307, 0.9964, 0.6115], ["N", 0.1635, 0.1649, 0.6103], ["N", 0.336, 0.5043, 0.6105], ["N", 0.5012, 0.8324, 0.6132], ["N", 0.4968, 0.331, 0.6133], ["N", 0.667, 0.6656, 0.6106], ["N", 0.8347, 0.0013, 0.6101], ["N", 0.6607, 0.1653, 0.6098], ["N", 0.8306, 0.4969, 0.6113], ["N", 0.9978, 0.837, 0.6148], ["N", 0.9997, 0.3327, 0.6112], ["Ga", 0.1669, 0.6666, 0.568], ["Ga", 0.3329, 0.9994, 0.5681], ["Ga", 0.1656, 0.1654, 0.5675], ["Ga", 0.3342, 0.5015, 0.5675], ["Ga", 0.5, 0.8329, 0.5687], ["Ga", 0.4997, 0.3328, 0.5687], ["Ga", 0.667, 0.6665, 0.5676], ["Ga", 0.8344, 0.9997, 0.5674], ["Ga", 0.6652, 0.1667, 0.5671], ["Ga", 0.8328, 0.4994, 0.568], ["Ga", 0.9997, 0.8347, 0.5694], ["Ga", 0.0001, 0.3338, 0.5676], ["N", 0.0, 0.5, 0.5536], ["N", 0.1667, 0.8333, 0.5536], ["N", 0.0, 0.0, 0.5536], ["N", 0.1667, 0.3333, 0.5536], ["N", 0.3333, 0.6667, 0.5536], ["N", 0.3333, 0.1667, 0.5536], ["N", 0.5, 0.5, 0.5536], ["N", 0.6667, 0.8333, 0.5536], ["N", 0.5, 0.0, 0.5536], ["N", 0.6667, 0.3333, 0.5536], ["N", 0.8333, 0.6667, 0.5536], ["N", 0.8333, 0.1667, 0.5536], ["Ga", 0.0, 0.5, 0.5099], ["Ga", 0.1667, 0.8333, 0.5099], ["Ga", 0.0, 0.0, 0.5099], ["Ga", 0.1667, 0.3333, 0.5099], ["Ga", 0.3333, 0.6667, 0.5099], ["Ga", 0.3333, 0.1667, 0.5099], ["Ga", 0.5, 0.5, 0.5099], ["Ga", 0.6667, 0.8333, 0.5099], ["Ga", 0.5, 0.0, 0.5099], ["Ga", 0.6667, 0.3333, 0.5099], ["Ga", 0.8333, 0.6667, 0.5099], ["Ga", 0.8333, 0.1667, 0.5099], ["N", 0.1667, 0.6667, 0.4956], ["N", 0.3333, 1.0, 0.4956], ["N", 0.1667, 0.1667, 0.4956], ["N", 0.3333, 0.5, 0.4956], ["N", 0.5, 0.8333, 0.4956], ["N", 0.5, 0.3333, 0.4956], ["N", 0.6667, 0.6667, 0.4956], ["N", 0.8333, 1.0, 0.4956], ["N", 0.6667, 0.1667, 0.4956], ["N", 0.8333, 0.5, 0.4956], ["N", 0.0, 0.8333, 0.4956], ["N", 1.0, 0.3333, 0.4956], ["Ga", 0.1667, 0.6667, 0.452], ["Ga", 0.3333, 1.0, 0.452], ["Ga", 0.1667, 0.1667, 0.452], ["Ga", 0.3333, 0.5, 0.452], ["Ga", 0.5, 0.8333, 0.452], ["Ga", 0.5, 0.3333, 0.452], ["Ga", 0.6667, 0.6667, 0.452], ["Ga", 0.8333, 1.0, 0.452], ["Ga", 0.6667, 0.1667, 0.452], ["Ga", 0.8333, 0.5, 0.452], ["Ga", 0.0, 0.8333, 0.452], ["Ga", 1.0, 0.3333, 0.452], ["N", 0.0, 0.5, 0.4377], ["N", 0.1667, 0.8333, 0.4377], ["N", 0.0, 0.0, 0.4377], ["N", 0.1667, 0.3333, 0.4377], ["N", 0.3333, 0.6667, 0.4377], ["N", 0.3333, 0.1667, 0.4377], ["N", 0.5, 0.5, 0.4377], ["N", 0.6667, 0.8333, 0.4377], ["N", 0.5, 0.0, 0.4377], ["N", 0.6667, 0.3333, 0.4377], ["N", 0.8333, 0.6667, 0.4377], ["N", 0.8333, 0.1667, 0.4377], ["Ga", 0.0, 0.5, 0.3941], ["Ga", 0.1667, 0.8333, 0.3941], ["Ga", 0.0, 0.0, 0.3941], ["Ga", 0.1667, 0.3333, 0.3941], ["Ga", 0.3333, 0.6667, 0.3941], ["Ga", 0.3333, 0.1667, 0.3941], ["Ga", 0.5, 0.5, 0.3941], ["Ga", 0.6667, 0.8333, 0.3941], ["Ga", 0.5, 0.0, 0.3941], ["Ga", 0.6667, 0.3333, 0.3941], ["Ga", 0.8333, 0.6667, 0.3941], ["Ga", 0.8333, 0.1667, 0.3941], ["N", 0.1667, 0.6667, 0.3798], ["N", 0.3333, 1.0, 0.3798], ["N", 0.1667, 0.1667, 0.3798], ["N", 0.3333, 0.5, 0.3798], ["N", 0.5, 0.8333, 0.3798], ["N", 0.5, 0.3333, 0.3798], ["N", 0.6667, 0.6667, 0.3798], ["N", 0.8333, 1.0, 0.3798], ["N", 0.6667, 0.1667, 0.3798], ["N", 0.8333, 0.5, 0.3798], ["N", 0.0, 0.8333, 0.3798], ["N", 1.0, 0.3333, 0.3798], ["H", 0.3333, 1.0, 0.357], ["H", 0.1667, 0.1667, 0.357], ["H", 0.3333, 0.5, 0.357], ["H", 0.5, 0.8333, 0.357], ["H", 0.6667, 0.6667, 0.357], ["H", 0.6667, 0.1667, 0.357], ["H", 0.8333, 0.5, 0.357], ["H", 0.0, 0.8333, 0.357], ["H", 1.0, 0.3333, 0.357], ["Ga", 0.0042, 0.5005, 0.9993], ["Ga", 0.1695, 0.8327, 0.0003], ["Ga", 0.0024, 0.0044, 0.9993], ["Ga", 0.169, 0.3352, 0.0006], ["Ga", 0.3364, 0.6669, 0.9988], ["Ga", 0.3314, 0.1638, 0.0001], ["Ga", 0.5018, 0.5006, 0.0019], ["Ga", 0.6686, 0.8352, 0.0011], ["Ga", 0.5011, 0.0003, 0.0016], ["Ga", 0.6654, 0.3327, 0.0016], ["Ga", 0.8325, 0.6675, 0.9999], ["Ga", 0.8349, 0.1721, 1.0], ["N", 0.1695, 0.6665, 0.0142], ["N", 0.3342, 0.9996, 0.015], ["N", 0.1678, 0.1681, 0.0143], ["N", 0.3349, 0.5014, 0.0146], ["N", 0.5008, 0.8333, 0.0145], ["N", 0.4975, 0.3308, 0.0149], ["N", 0.6678, 0.6685, 0.0153], ["N", 0.8361, 0.005, 0.0139], ["N", 0.6675, 0.1671, 0.0149], ["N", 0.8364, 0.5015, 0.0135], ["N", 0.0019, 0.8352, 0.0131], ["N", 0.0025, 0.3349, 0.0147], ["Ga", 0.1673, 0.6664, 0.0576], ["Ga", 0.3333, 1.0, 0.0581], ["Ga", 0.1668, 0.1669, 0.0578], ["Ga", 0.3332, 0.5005, 0.0579], ["Ga", 0.4996, 0.8328, 0.0579], ["Ga", 0.4991, 0.3325, 0.0581], ["Ga", 0.6669, 0.6671, 0.0583], ["Ga", 0.8341, 0.0012, 0.0576], ["Ga", 0.667, 0.1665, 0.0582], ["Ga", 0.8345, 0.5007, 0.0575], ["Ga", 0.0004, 0.8337, 0.0573], ["Ga", 0.0004, 0.3337, 0.0579], ["N", 0.0, 0.5, 0.0722], ["N", 0.1667, 0.8333, 0.0722], ["N", 0.0, 0.0, 0.0722], ["N", 0.1667, 0.3333, 0.0722], ["N", 0.3333, 0.6667, 0.0722], ["N", 0.3333, 0.1667, 0.0722], ["N", 0.5, 0.5, 0.0722], ["N", 0.6667, 0.8333, 0.0722], ["N", 0.5, 0.0, 0.0722], ["N", 0.6667, 0.3333, 0.0722], ["N", 0.8333, 0.6667, 0.0722], ["N", 0.8333, 0.1667, 0.0722], ["Ga", 0.0, 0.5, 0.1158], ["Ga", 0.1667, 0.8333, 0.1158], ["Ga", 0.0, 0.0, 0.1158], ["Ga", 0.1667, 0.3333, 0.1158], ["Ga", 0.3333, 0.6667, 0.1158], ["Ga", 0.3333, 0.1667, 0.1158], ["Ga", 0.5, 0.5, 0.1158], ["Ga", 0.6667, 0.8333, 0.1158], ["Ga", 0.5, 0.0, 0.1158], ["Ga", 0.6667, 0.3333, 0.1158], ["Ga", 0.8333, 0.6667, 0.1158], ["Ga", 0.8333, 0.1667, 0.1158], ["N", 0.1667, 0.6667, 0.1301], ["N", 0.3333, 1.0, 0.1301], ["N", 0.1667, 0.1667, 0.1301], ["N", 0.3333, 0.5, 0.1301], ["N", 0.5, 0.8333, 0.1301], ["N", 0.5, 0.3333, 0.1301], ["N", 0.6667, 0.6667, 0.1301], ["N", 0.8333, 1.0, 0.1301], ["N", 0.6667, 0.1667, 0.1301], ["N", 0.8333, 0.5, 0.1301], ["N", 0.0, 0.8333, 0.1301], ["N", 1.0, 0.3333, 0.1301], ["Ga", 0.1667, 0.6667, 0.1738], ["Ga", 0.3333, 1.0, 0.1738], ["Ga", 0.1667, 0.1667, 0.1738], ["Ga", 0.3333, 0.5, 0.1738], ["Ga", 0.5, 0.8333, 0.1738], ["Ga", 0.5, 0.3333, 0.1738], ["Ga", 0.6667, 0.6667, 0.1738], ["Ga", 0.8333, 1.0, 0.1738], ["Ga", 0.6667, 0.1667, 0.1738], ["Ga", 0.8333, 0.5, 0.1738], ["Ga", 0.0, 0.8333, 0.1738], ["Ga", 1.0, 0.3333, 0.1738], ["N", 0.0, 0.5, 0.1881], ["N", 0.1667, 0.8333, 0.1881], ["N", 0.0, 0.0, 0.1881], ["N", 0.1667, 0.3333, 0.1881], ["N", 0.3333, 0.6667, 0.1881], ["N", 0.3333, 0.1667, 0.1881], ["N", 0.5, 0.5, 0.1881], ["N", 0.6667, 0.8333, 0.1881], ["N", 0.5, 0.0, 0.1881], ["N", 0.6667, 0.3333, 0.1881], ["N", 0.8333, 0.6667, 0.1881], ["N", 0.8333, 0.1667, 0.1881], ["Ga", 0.0, 0.5, 0.2317], ["Ga", 0.1667, 0.8333, 0.2317], ["Ga", 0.0, 0.0, 0.2317], ["Ga", 0.1667, 0.3333, 0.2317], ["Ga", 0.3333, 0.6667, 0.2317], ["Ga", 0.3333, 0.1667, 0.2317], ["Ga", 0.5, 0.5, 0.2317], ["Ga", 0.6667, 0.8333, 0.2317], ["Ga", 0.5, 0.0, 0.2317], ["Ga", 0.6667, 0.3333, 0.2317], ["Ga", 0.8333, 0.6667, 0.2317], ["Ga", 0.8333, 0.1667, 0.2317], ["N", 0.1667, 0.6667, 0.246], ["N", 0.3333, 1.0, 0.246], ["N", 0.1667, 0.1667, 0.246], ["N", 0.3333, 0.5, 0.246], ["N", 0.5, 0.8333, 0.246], ["N", 0.5, 0.3333, 0.246], ["N", 0.6667, 0.6667, 0.246], ["N", 0.8333, 1.0, 0.246], ["N", 0.6667, 0.1667, 0.246], ["N", 0.8333, 0.5, 0.246], ["N", 0.0, 0.8333, 0.246], ["N", 1.0, 0.3333, 0.246], ["H", 0.3333, 1.0, 0.2687], ["H", 0.1667, 0.1667, 0.2687], ["H", 0.3333, 0.5, 0.2687], ["H", 0.5, 0.8333, 0.2687], ["H", 0.6667, 0.6667, 0.2687], ["H", 0.6667, 0.1667, 0.2687], ["H", 0.8333, 0.5, 0.2687], ["H", 0.0, 0.8333, 0.2687], ["H", 1.0, 0.3333, 0.2687], ["O", 0.186, 0.8129, 0.6673], ["Hf", 0.0241, 0.3736, 0.752], ["O", 0.0328, 0.9328, 0.8081], ["O", 0.5639, 0.1112, 0.8637], ["O", 0.6777, 0.7798, 0.8084], ["O", 0.187, 0.138, 0.752], ["O", 0.0234, 0.3627, 0.7982], ["O", 0.6739, 0.311, 0.6678], ["O", 0.3354, 0.3256, 0.7112], ["O", 0.0221, 0.6561, 0.9085], ["O", 0.1426, 0.597, 0.7522], ["O", 0.849, 0.5303, 0.8547], ["O", 0.5593, 0.5068, 0.7682], ["Hf", 0.1661, 0.1012, 0.9251], ["O", 0.2043, 0.3329, 0.8541], ["Hf", 0.5545, 0.8706, 0.929], ["O", 0.463, 0.5618, 0.8526], ["Hf", 0.0205, 0.9512, 0.7627], ["Hf", 0.6788, 0.3044, 0.7632], ["O", 0.8149, 0.2244, 0.7621], ["O", 0.1721, 0.3392, 0.959], ["O", 0.8784, 0.0511, 0.8447], ["O", 0.6568, 0.072, 0.9129], ["O", 0.5685, 0.0962, 0.7373], ["Hf", 0.1676, 0.1274, 0.7051], ["Hf", 0.7495, 0.078, 0.8684], ["Hf", 0.8216, 0.4782, 0.6941], ["O", 0.3003, 0.1189, 0.9598], ["O", 0.7941, 0.6145, 0.6664], ["O", 0.5022, 0.4593, 0.9059], ["O", 0.3359, 0.3329, 0.8048], ["Ga", 0.7011, 0.224, 0.936], ["Ga", 0.9992, 0.6582, 0.7613], ["O", 0.4921, 0.3195, 0.8564], ["O", 0.4618, 0.2267, 0.7691], ["Ga", 0.6708, 0.665, 0.6827], ["O", 0.8266, 0.278, 0.8515], ["O", 0.8584, 0.3186, 0.7092], ["Hf", 0.3647, 0.3548, 0.7566], ["O", 0.5039, 0.5353, 0.6661], ["Ga", 0.0183, 0.3373, 0.9397], ["O", 0.7294, 0.8346, 0.6637], ["Hf", 0.6662, 0.1422, 0.6951], ["O", 0.8437, 0.2215, 0.9596], ["Ga", 0.3462, 0.6848, 0.7561], ["O", 0.9926, 0.9407, 0.7163], ["O", 0.1905, 0.5042, 0.9102], ["Hf", 0.9523, 0.725, 0.8752], ["Hf", 0.7, 0.0167, 0.7602], ["O", 0.1043, 0.4971, 0.8453], ["Hf", 0.3601, 0.4929, 0.9309], ["O", 0.2529, 0.2915, 0.9083], ["Hf", 0.2229, 0.4371, 0.8131], ["O", 0.5948, 0.8715, 0.8567], ["O", 0.3639, 0.8812, 0.7833], ["Hf", 0.9965, 0.2844, 0.6829], ["O", 0.1472, 0.8613, 0.7636], ["O", 0.8706, 0.727, 0.7652], ["O", 0.7594, 0.6663, 0.9049], ["O", 0.5047, 0.004, 0.9598], ["Ga", 0.0924, 0.3824, 0.8762], ["O", 0.3127, 0.6453, 0.6684], ["O", 0.3534, 0.6652, 0.9574], ["O", 0.8079, 0.1602, 0.6622], ["Hf", 0.1657, 0.66, 0.6997], ["Hf", 0.447, 0.2439, 0.8135], ["O", 0.6372, 0.0243, 0.8015], ["Ga", 0.379, 0.3848, 0.8708], ["O", 0.5461, 0.8074, 0.7632], ["O", 0.2717, 0.1098, 0.6645], ["O", 0.1959, 0.8251, 0.9594], ["O", 0.6662, 0.3292, 0.8116], ["O", 0.0106, 0.9218, 0.9056], ["Hf", 0.932, 0.458, 0.8197], ["O", 0.0305, 0.2119, 0.7195], ["O", 0.6515, 0.3302, 0.9608], ["Hf", 0.3585, 0.9648, 0.8685], ["O", 0.3471, 0.6295, 0.7975], ["Hf", 0.6786, 0.7069, 0.7646], ["O", 0.2991, 0.038, 0.7167], ["O", 0.1858, 0.342, 0.6632], ["O", 0.2048, 0.3864, 0.7663], ["O", 0.3021, 0.0504, 0.906], ["Hf", 0.1935, 0.8574, 0.8108], ["Ga", 0.352, 0.958, 0.7469], ["Hf", 0.6237, 0.7154, 0.8724], ["O", 0.995, 0.4933, 0.6662], ["O", 0.332, 0.807, 0.7223], ["O", 0.0389, 0.5048, 0.9585], ["O", 0.9841, 0.6353, 0.7165], ["Ga", 0.3243, 0.9861, 0.6803], ["O", 0.7064, 0.3593, 0.9076], ["Ga", 0.3443, 0.9845, 0.941], ["O", 0.6806, 0.8518, 0.9602], ["Hf", 0.5053, 0.8307, 0.8125], ["O", 0.4006, 0.5773, 0.732], ["O", 0.3462, 0.8298, 0.8382], ["Hf", 0.6595, 0.493, 0.9325], ["Hf", 0.8409, 0.8444, 0.9323], ["O", 0.9569, 0.2576, 0.9022], ["O", 0.1401, 0.4653, 0.7078], ["O", 0.805, 0.667, 0.9593], ["Hf", 0.3347, 0.4948, 0.6929], ["O", 0.9953, 0.0714, 0.6691], ["O", 0.1377, 0.8426, 0.8577], ["Hf", 0.1758, 0.6671, 0.9297], ["O", 0.045, 0.6599, 0.8066], ["O", 0.684, 0.4048, 0.7263], ["Ga", 0.8385, 0.9385, 0.6982], ["O", 0.9997, 0.0089, 0.9578], ["O", 0.5024, 0.4917, 0.9609], ["Ga", 0.8623, 0.9026, 0.8239], ["O", 0.8402, 0.9567, 0.7665], ["O", 0.7111, 0.7482, 0.7183], ["O", 0.8178, 0.7731, 0.8546], ["O", 0.8824, 0.4664, 0.7718], ["O", 0.7349, 0.017, 0.712], ["O", 0.7355, 0.9013, 0.9042], ["O", 0.3586, 0.8489, 0.911], ["Hf", 0.6814, 0.3304, 0.8624], ["O", 0.4967, 0.0182, 0.6672], ["O", 0.4914, 0.6822, 0.91], ["O", 0.3267, 0.0573, 0.8299]]}, "definitions": "The barrier for holes is the channel's valence edge less the insulator's, and that for electrons is the insulator's conduction edge less the channel's. By our own rule, the glass's valence edge passes over one filled level for every 20 anions, which in oxides usually puts it 0.2 to 0.7 eV under the highest, and with nitrogen can put it further. Its conduction edge passes over up to as many empty levels that are spread over fewer than ten atoms.", "run_times": ["r²SCAN and HSE06 on the channel's crystal (4 atoms): 11 s on 16 vCPUs (Intel Xeon).", "melt, quench and vibrations of the glass with PET-MAD, 6 runs (114 atoms): 1,248 to 3,515 s each on 4 vCPUs (AMD EPYC, Intel Xeon).", "r²SCAN relaxation of the glass in the DFT code, 6 runs (114 atoms): 141 to 385 s each on 16 vCPUs (AMD EPYC).", "levels of the glass in the DFT code, once with HSE06 and twice with dielectric-dependent PBE0, 6 runs (114 atoms): 635 to 1,113 s each on 16 vCPUs (AMD EPYC, Intel Xeon).", "melt and quench of the insulator on the channel with PET-MAD, 10 runs (291 atoms): 1,010 to 2,972 s each on 16 vCPUs (AMD EPYC, Intel Xeon).", "r²SCAN relaxation of the stack in the DFT code, 10 runs (381 atoms): 409 to 801 s each on 16 vCPUs (AMD EPYC, Intel Xeon)."]}